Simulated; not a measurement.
{"formula": "Tl2OsBr4Cl2", "space_group": "C2/m", "property": "electric field gradients and quadrupole couplings", "method": {"name": "r²SCAN+rVV10", "program": "dft", "known_error": "These runs use the DFT code's usual PAW data, as the ground state did."}, "notes": ["The gradients are for atoms at rest. Vzz is the tensor's principal value of largest size. A coupling is the size of eQVzz/h, for the isotope's tabulated quadrupole moment Q (Stone, IAEA, INDC(NDS)-0833, 2021).", "Spin–orbit coupling is left out, which can move the gradients at and beside Tl and Os. In our tests it moved some heavy elements' by next to nothing, and Bi's in Bi₂Se₃ by over half.", "We haven't compared a gradient at Tl and Os with measurement, so the known error doesn't cover it.", "The gradients are those of the magnetic state, whose order, uneven filling of the orbitals or slight distortion can give a site a gradient or an asymmetry that the structure's symmetry forbids. Where it makes a site's atoms differ, the largest is given. An NQR line leaves out the hyperfine field of that order, which would split it.", "The gradient at Os depends on how its open d shell is filled, which spin–orbit coupling, left out here, can change. In our tests on four salts of Fe with nearly degenerate d orbitals, the splittings were mostly 1.6 to 3 times too large.", "The remaining notes are on the crystal's structure and ground state.", "Without a U, the gap in r²SCAN+rVV10 of a compound with moments on an open d shell can be several times too narrow.", "The magnetic orders were compared without spin–orbit coupling, which is strong on Os, and can change which is lowest.", "r²SCAN+rVV10 can choose the wrong magnetic order, or give one to a crystal that really has none."], "caution": "Some of these results are doubtful; see the notes after them.", "values": {"sites": {"Tl": {"Vzz_1e21_V_per_m2": 3.29, "asymmetry": 0.83}, "Os": {"Vzz_1e21_V_per_m2": 24.3, "asymmetry": 0.01, "Vzz_axis": "towards a neighbouring Cl", "isotope": "189Os", "quadrupole_coupling_size_MHz": 505, "highest_NQR_line_MHz": 253}, "Br": {"Vzz_1e21_V_per_m2": 33.4, "asymmetry": 0.16, "isotope": "79Br", "quadrupole_coupling_size_MHz": 249, "highest_NQR_line_MHz": 125}, "Cl": {"Vzz_1e21_V_per_m2": 15.1, "asymmetry": 0.01, "isotope": "35Cl", "quadrupole_coupling_size_MHz": 29.8, "highest_NQR_line_MHz": 14.9}}}, "structure": {"cell": {"a": 11.744, "b": 7.341, "c": 7.486, "beta": 128.86}, "sites": [["Tl", "4i", 0.249, 0, 0.7264], ["Os", "2a", 0, 0, 0], ["Br", "8j", 0.0225, 0.2401, 0.7864], ["Cl", "4i", 0.2495, 0, 0.2821]], "relaxed_in": "r²SCAN+rVV10", "starting_structure": "a calculated one from the Alexandria database"}, "ground_state": {"method": "r²SCAN+rVV10", "program": "dft", "energy_above_hull_meV_per_atom": 0, "magnetic_order": "antiferromagnetic"}, "notes_on_the_results": {"notes": ["By Löwdin's projections in the DFT code, Os's d orbitals hold 6.48 electrons, and dxy + dx²−y² − (dxz + dyz)/2 − dz² is +0.68, with z along the axis of Vzz. These counts move charge from anions to cations, so they compare only between sites with like neighbours, and to about 0.03 electron. A positive imbalance makes Vzz more positive, but uneven p orbitals, which aren't counted, often outweigh it.", "Where the asymmetry is near 1, Vzz's sign and axis say little."]}, "run_times": {"this_property": ["r²SCAN+rVV10 single point with electric field gradients (18 atoms, 192 k-points, spin-polarised): 37 s on 16 vCPUs (Intel Xeon).", "r²SCAN+rVV10 single point (18 atoms, 192 k-points, spin-polarised): 2.5 min on 16 vCPUs (Intel Xeon).", "Together these used 50 vCPU-minutes."]}}